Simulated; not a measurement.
{"formula": "Sr2Ir4SbAs3", "space_group": "P-4m2", "property": "electric field gradients and quadrupole couplings", "method": {"name": "r²SCAN", "program": "dft", "known_error": "These runs use's own PAW data, which differ from the ground state's."}, "notes": ["The gradients are for atoms at rest. Vzz is the tensor's principal value of largest size. A coupling is the size of eQVzz/h, for the isotope's tabulated quadrupole moment Q (Stone, IAEA, INDC(NDS)-0833, 2021). A site's number counts its element's sites in the structure's order.", "Spin–orbit coupling is left out, which can move the gradients at and beside Ir and Sb. In our tests it moved some heavy elements' by next to nothing, and Bi's in Bi₂Se₃ by over half."], "caution": "Some of these results are doubtful; see the notes after them.", "values": {"sites": {"Sr": {"Vzz_1e21_V_per_m2": 1.78, "asymmetry": 0.59, "isotope": "87Sr", "quadrupole_coupling_size_MHz": 13.1, "highest_NQR_line_MHz": 2.12}, "Ir1": {"Vzz_1e21_V_per_m2": -7.23, "asymmetry": 0.0, "Vzz_axis": "along c", "isotope": "191Ir", "quadrupole_coupling_size_MHz": 143, "highest_NQR_line_MHz": 71.3}, "Ir2": {"Vzz_1e21_V_per_m2": -7.2, "asymmetry": 0.0, "Vzz_axis": "along c", "isotope": "191Ir", "quadrupole_coupling_size_MHz": 142, "highest_NQR_line_MHz": 71.1}, "Ir3": {"Vzz_1e21_V_per_m2": -8.24, "asymmetry": 0.69, "Vzz_axis": "along c (towards a neighbouring As)", "isotope": "191Ir", "quadrupole_coupling_size_MHz": 163, "highest_NQR_line_MHz": 87.6}, "Sb": {"Vzz_1e21_V_per_m2": -17.3, "asymmetry": 0.0, "isotope": "121Sb", "quadrupole_coupling_size_MHz": 227, "highest_NQR_line_MHz": 68.2}, "As1": {"Vzz_1e21_V_per_m2": -8.79, "asymmetry": 0.0, "isotope": "75As", "quadrupole_coupling_size_MHz": 66.1, "highest_NQR_line_MHz": 33.1}, "As2": {"Vzz_1e21_V_per_m2": -4.52, "asymmetry": 0.01, "isotope": "75As", "quadrupole_coupling_size_MHz": 34.0, "highest_NQR_line_MHz": 17.0}}}, "structure": {"cell": {"a": 4.341, "c": 10.362}, "sites": [["Sr", "2g", 0, 0.5, 0.2471], ["Ir", "1a", 0, 0, 0], ["Ir", "1b", 0.5, 0.5, 0], ["Ir", "2g", 0, 0.5, 0.6314], ["Sb", "1c", 0.5, 0.5, 0.5], ["As", "1d", 0, 0, 0.5], ["As", "2g", 0, 0.5, 0.8683]], "relaxed_in": "r²SCAN", "starting_structure": "a calculated one from the Alexandria database"}, "ground_state": {"method": "r²SCAN", "program": "dft", "energy_above_hull_meV_per_atom": 108, "magnetic_order": "none"}, "notes_on_the_results": {"notes": ["By Löwdin's projections in the DFT code, Ir1's d orbitals hold 8.10 electrons, and dxy + dx²−y² − (dxz + dyz)/2 − dz² is −0.25, with z along the axis of Vzz; Ir2's d orbitals hold 8.10 electrons, and dxy + dx²−y² − (dxz + dyz)/2 − dz² is −0.24, with z along the axis of Vzz; Ir3's d orbitals hold 8.20 electrons, and dxy + dx²−y² − (dxz + dyz)/2 − dz² is −0.07, with z along the axis of Vzz. These counts move charge from anions to cations, so they compare only between sites with like neighbours, and to about 0.03 electron. A positive imbalance makes Vzz more positive, but uneven p orbitals, which aren't counted, often outweigh it.", "The gradient at Ir1, Ir2 and Ir3 is less sure than the known error says.", "At Sr, Sb, As1 and As2, a coarser mesh of k-points may change the gradient by up to a quarter, or by 0.04 × 10²¹ V/m² where it is small."]}, "run_times": {"this_property": ["r²SCAN single point with electric field gradients (10 atoms, 2,000 k-points): 4.0 min on 4 vCPUs (Intel Xeon).", "r²SCAN single point with electric field gradients on a coarser k-mesh as a check (10 atoms, 968 k-points): 42 s on 4 vCPUs (Intel Xeon).", "r²SCAN single point (10 atoms, 432 k-points): 39 s on 4 vCPUs (AMD EPYC).", "Together these used 21 vCPU-minutes."]}}